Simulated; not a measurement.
{"formula": "Rb2PbCoO4", "space_group": "I-4", "property": "relaxed structure and formation energy", "method": {"name": "r²SCAN+U (U = 2.3 eV on Co)", "program": "dft", "known_error": "On oxides and halides with a U in our tests, it missed measured formation enthalpies by 0.03 eV per atom and volumes by 1% on average. Its competing phases and elements may have used any of our builds. Put on one zero, their energies agreed within 0.13 meV per atom in nine of ten, but about one magnetic run in fifty ended in another state."}, "notes": ["A learned potential took the relaxation's first steps, and DFT finished it. No distortion of lower symmetry was looked for, except any that an order of spins or orbitals brings, so the crystal may be unstable against one.", "The values with spin–orbit coupling rest on a further run, with no atom moved and the spins started along c. All the others leave it out. In our tests on four compounds of Pb, formation energies lay 0.12 eV per atom below measured enthalpies on average without the coupling, and 0.03 below with it.", "The hull is built from a list of measured and predicted phases of these elements, in the same method. Most of those were relaxed by a learned potential and then loosely by DFT, which in a few left the potential's cell as it was.", "The energies of the metals with a U, and of O₂, F₂ and Cl₂, each have a shift that is fitted to measured formation enthalpies.", "A label such as Rb1 counts that element's sites, in the structure's order.", "The formation energy is relative to bcc Rb, fcc Pb, Co's fitted energy and O₂'s fitted energy.", "Our list of phases has no other structure of this formula, so none was compared.", "In our tests on oxides, the gap in r²SCAN with a U missed measured ones by 0.5 eV on average, and was about as often too wide as too narrow.", "r²SCAN+U can choose the wrong magnetic order, or give one to a crystal that really has none."], "caution": "Some of these results are doubtful; see the notes after them.", "values": {"formation_energy_eV_per_atom": -1.357, "energy_above_hull_meV_per_atom": 47, "band_gap_eV": 0.53, "gap_is_direct": false, "least_direct_gap_eV": 0.59, "density_g_per_cm3": 5.68, "volume_Å3_per_atom": 18.3, "magnetic_order": "ferromagnetic", "kind_of_order_is_decided_in_this_method": true, "net_moment_μB_per_formula_unit": 3.0, "formation_energy_with_spin_orbit_eV_per_atom": -1.333, "band_gap_with_spin_orbit_eV": 0.52, "dimensions_of_bonding": 3, "is_polar": false, "nearest_neighbours_Å": {"Co–O": 1.95, "Pb–O": 2.1, "Rb–O": 2.83}, "neighbours": {"Rb1": "8 O (4 at 2.90 and 4 at 3.27 Å)", "Rb2": "8 O (4 at 2.83 and 4 at 3.47 Å)", "Pb": "4 O at 2.10 Å [PbO₄ tetrahedron, angles 105 to 118°]", "Co": "4 O at 1.95 Å [CoO₄, with angles of 100 and 130°]", "O": "1 Co at 1.95 Å, 1 Pb at 2.10 Å (Co–O–Pb 128°) and 4 Rb (2 at 2.83 to 2.90 and 2 at 3.27 to 3.47 Å)"}, "shortest_distances_of_other_pairs_Å": {"Rb–Rb": 3.64, "Rb–Pb": 3.64, "Rb–Co": 3.64, "Pb–Co": 3.64}, "lowest_mixture_of_other_formulas": [{"formula": "Rb2PbO3", "space_group": "Pnma", "share_of_atoms": 0.45, "formation_energy_eV_per_atom": -1.423, "structure_is_from": "the Materials Project"}, {"formula": "RbCoO2", "space_group": "I-42d", "share_of_atoms": 0.2, "formation_energy_eV_per_atom": -1.393, "structure_is_by_analogy": true}, {"formula": "Rb2Pb2O3", "space_group": "I2_13", "share_of_atoms": 0.175, "formation_energy_eV_per_atom": -1.458, "structure_is_from": "the Materials Project"}, {"formula": "Co3O4", "space_group": "Fd-3m", "share_of_atoms": 0.175, "formation_energy_eV_per_atom": -1.309, "structure_is_from": "the Materials Project"}], "energy_above_that_mixture_meV_per_atom": 47}, "structure": {"cell": {"a": 6.192, "c": 7.636}, "sites": [["Rb", "2a", 0, 0, 0], ["Rb", "2c", 0, 0.5, 0.25], ["Pb", "2b", 0, 0, 0.5], ["Co", "2d", 0, 0.5, 0.75], ["O", "8g", 0.143, 0.2525, 0.6414]], "relaxed_in": "r²SCAN+U (U = 2.3 eV on Co)", "before_relaxation": {"source": "a calculated one from the Alexandria database", "space_group": "I-4", "cell": {"a": 6.23, "c": 7.941}, "sites": [["Rb", "2a", 0, 0, 0], ["Rb", "2c", 0, 0.5, 0.25], ["Pb", "2b", 0, 0, 0.5], ["Co", "2d", 0, 0.5, 0.75], ["O", "8g", 0.1406, 0.2559, 0.642]]}}, "notes_on_the_results": {"notes": ["Through its 4 O, Pb shares corners with 4 Co. Through its 4 O, Co shares corners with 4 Pb. That count leaves out Rb.", "Occupations of the d shells' natural orbitals, out of 1 for each spin, with U = 2.3 eV on Co: Co, majority 1.00, 0.99 × 3, 0.97 and minority 0.98, 0.95, 0.15, 0.10 × 2.", "The electrons with a U may settle in several states, and this is the lowest that a search found in this cell.", "The band gap runs from the top of the valence bands at the zone-boundary point k = (0.5, 0.5, 0.5) in the minority spin to the bottom of the conduction bands at Γ in the other. The least direct gap within one spin lies at Γ. Here k is in the reciprocal axes of the conventional cell.", "Spin–orbit coupling changes the gap by at most a third, and on average narrows the direct gaps by under a third of the least one, so the bands are taken not to be inverted by it."]}, "run_times": {"relaxation_and_ground_state": ["The learned potential PET-OMat, first guess at the structure, which DFT may not use (8 atoms): 10 s on 4 vCPUs (AMD EPYC).", "r²SCAN+U single point, 12 runs (spin-polarised): from 12 s (8 atoms, 4×4×4 k-mesh) to 38 s (8 atoms, 288 k-points) on 4 vCPUs (Intel Xeon), summing to 4.2 min.", "r²SCAN+U single point, 2 runs (16 atoms, spin-polarised): 19 s (64 k-points, light settings) and 43 s (180 k-points) on 16 vCPUs (Intel Xeon).", "r²SCAN+U search for the lowest filling of the orbitals, 2 runs (8 atoms, 16 k-points, spin-polarised, light settings): 11 to 12 s each on 4 vCPUs.", "r²SCAN+U relaxation (8 atoms, 5×5×5 k-mesh, spin-polarised, 6 steps): 8 s on 16 vCPUs (AMD EPYC).", "r²SCAN+U single point (8 atoms, 72 k-points, light settings): 11 s on 4 vCPUs (Intel Xeon).", "r²SCAN+U single point with band energies (8 atoms, 360 k-points, bands at 129 k-points, spin-polarised): 32 s on 16 vCPUs (Intel Xeon).", "r²SCAN+U single point with band energies, 2 runs (8 atoms, spin-polarised): 24 s (72 k-points, bands at 11 k-points) and 51 s (360 k-points, bands at 17 k-points) on 4 vCPUs (Intel Xeon).", "r²SCAN+U+SOC single point with band energies (8 atoms, 72 k-points, bands at 11 k-points): 48 s on 4 vCPUs (Intel Xeon).", "r²SCAN+U+SOC single point with band energies (8 atoms, 72 k-points, with a search for the band edges over many further k-points): 27 s on 16 vCPUs (Intel Xeon).", "Together these used 62 vCPU-minutes."]}}